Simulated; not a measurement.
{"formula": "InAsS4", "space_group": "I-4", "property": "large polarons", "method": {"name": "r²SCAN+rVV10, by Fröhlich's model and Feynman's solution of it, from the band masses, the Born charges and the vibrations at Γ, with the response to a field in r²SCAN", "program": "dft", "known_error": "In our tests on six simple semiconductors and halides, the electrons' coupling lay within 20% of the value that follows from measurements in five (listed by Devreese, arXiv:cond-mat/0004497) and was half of it in CuCl (whose measured phonon we took from memory), and holes, edges of d or f bands and compounds of Pb, Bi or Po weren't tested."}, "notes": ["Spin–orbit coupling is left out. Where an edge is made of the levels of In or As, other than s levels, it can change that carrier's mass severalfold, and the other values change with the mass.", "Masses are in electron masses, at the polar phonons' energy from each band edge, and α is the Fröhlich coupling. The model leaves out short-range forces, which can trap a carrier whatever its α.", "Here k is in the reciprocal vectors of the cell that is given.", "The remaining notes are on the crystal's structure and ground state.", "The gap in r²SCAN+rVV10 is typically 20 to 30% too narrow, by our tests."], "values": {"electron_frohlich_coupling": 1.53, "electron_polaron_binding_meV": 41, "electron_polaron_mass_m_e": 1.1, "hole_frohlich_coupling": 1.65, "hole_polaron_binding_meV": 44, "hole_polaron_mass_m_e": 1.3, "mean_longitudinal_polar_phonon_meV": 26}, "structure": {"cell": {"a": 5.703, "c": 9.33}, "sites": [["In", "2a", 0, 0, 0], ["As", "2c", 0, 0.5, 0.25], ["S", "8g", 0.2063, 0.2518, 0.3744]], "relaxed_in": "r²SCAN+rVV10", "starting_structure": "a calculated one from the Alexandria database"}, "ground_state": {"method": "r²SCAN+rVV10", "program": "dft", "energy_above_hull_meV_per_atom": 84, "magnetic_order": "none"}, "notes_on_the_results": {"notes": ["ε∞ is 5.52 and ε₀ is 9.05, and 1/ε∞ − 1/ε₀, as a mean over directions, is 0.0702. The longitudinal polar modes that screen most lie between 11 and 53 meV. One mean stands for them only roughly.", "Electrons, at the zone-boundary point k = (0, 0, 1): the conductivity mass is 0.83, and α uses ⟨√m⟩² = 0.83. Summed over the polar modes, α is 1.53, and with a mean phonon of 26 meV the length √(ħ/2mω) is 13.3 Å. The polaron is bound by 40.6 meV, and its mass is 1.1.", "Holes, at the zone-boundary point k = (0.5, 0.5, 0): the conductivity mass is 0.93, and α uses ⟨√m⟩² = 0.97. Summed over the polar modes, α is 1.65, and with a mean phonon of 26 meV the length √(ħ/2mω) is 12.3 Å. The polaron is bound by 43.7 meV, and its mass is 1.3. Another valley at Γ, 0.08 eV further from the gap, is left out."]}, "run_times": {"this_property": ["r²SCAN+rVV10 finite-difference Γ-point phonons with their ground state (6 atoms, 5×5×5 k-mesh): 37 s on 16 vCPUs (AMD EPYC).", "r²SCAN DFPT permittivity and Born charges with their ground state (6 atoms, 5×5×5 k-mesh, further k-points of its own for the field's response): 16 s on 4 vCPUs (Intel Xeon 6975P-C).", "r²SCAN+rVV10 single point with band energies, 5 runs (6 atoms, 4×4×4 k-mesh): from 7 s (bands at 13 k-points) to 21 s (bands at 91 k-points) on 4 vCPUs (AMD EPYC), summing to 55 s.", "Together these used 15 vCPU-minutes."]}}